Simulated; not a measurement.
{"material": "Ag(111) on Ti-ended Ti₂AlN(0001) (211 MAX structure)", "family": "metal films on conducting carbides and nitrides", "design": {"metal": "Ag(111)", "substrate": "Ti2AlN(0001):Ti"}, "interface": "Ag(111) on Ti-ended Ti₂AlN(0001) (211 MAX structure)", "metal_structure": "fcc", "model": "A clean film on a clean face, at 0 K. It is strained to a common cell with at least six of its atoms to a layer, and never to a smaller one or a multiple of that, even where the two lattices match, so it usually meets the face at many different sites. The work of adhesion is the work to part them, or twice the metal's surface energy if that is less. The contact angle follows from it by the Young–Dupré equation.", "method": "r²SCAN+rVV10 with PAW at 450 eV, in the DFT code. The learned potential PET-MAD searched for the face's reconstruction and the film's placing, and DFT relaxed the lowest that it found, with the ceramic's lower half held and the film's outer layers rigid. There is no dipole correction. Each material's crystal and surface energy, and an insulator's band edges, were calculated once beforehand, and aren't among this design's timed runs.", "check_against_measurements": {"summary": "The work of adhesion was compared with published wetting, mostly read at second hand (Samsonov 1980, Xiao 1996, Nicholas 1998, Frage 2002, and others). Nearly all is of liquid drops, whose works were divided by 0.78, the median ratio of the liquids' measured tensions to the calculated surface energies. Only six pairs on these crystals were scored, too few for a verdict. Changes between Ag, Cu, Co and Ni on TiN were 0.89 J/m² off, against 1.68 for predicting none. The one change of substrate was 2.7 J/m² off, against a single doubtful angle for Co on ZrN, so the least change is supported only for a change of metal. On TiN and TiC, Ag, Cu, Co and Sn came out 0.5 to 1.2 J/m² too high. Pairs that reacted in the laboratory or were disputed were left out, though some are allowed here, such as Co on TiC. The angle was not scored, and the height is unchecked. Those six are all on the rock salt structure. Two that were found later, Cu on Mo₂C and Ag on Ti₂SnC, were missed by 0.1 and 0.2 J/m². The second was calculated to wet fully, so its value is just twice silver's surface energy. The other structures are unchecked, as are films of Sb, Bi and compounds.", "properties": {"work of adhesion": {"bar": "missed, with an error in a change of 1.30 J/m² where at most 0.45 was allowed, on 4 independent changes where 8 were needed", "least_change_taken_as_resolved": "1.5 J/m²"}}}, "warnings": ["This face's ending names its highest atoms, or an ionic crystal's highest cation, which needn't make up its whole outer plane."], "caution": "Some of these results are doubtful; see the notes after them.", "work_of_adhesion_J_per_m2": 2.48, "work_to_part_J_per_m2": 3.4, "work_to_part_before_sides_relax_J_per_m2": 3.67, "work_to_part_by_PET_MAD_J_per_m2": 3.06, "given_back_as_sides_relax_J_per_m2": {"film": 0.26, "ceramic": 0.0}, "contact_angle_degrees": 0, "metal_surface_energy_J_per_m2": 1.24, "ceramic_surface_energy_mean_of_both_faces_J_per_m2": 2.55, "first_layer_above_highest_ceramic_atom_angstrom": 2.29, "first_layer_to_nearest_ceramic_atom": {"Ag–Al": {"least_angstrom": 6.98, "mean_angstrom": 7.04, "film_atoms": 7, "film_atoms_near_the_least": 7, "near_means_within_angstrom": 0.35}, "Ag–Ti": {"least_angstrom": 2.78, "mean_angstrom": 2.83, "film_atoms": 7, "film_atoms_near_the_least": 7, "near_means_within_angstrom": 0.35}, "Ag–N": {"least_angstrom": 3.75, "mean_angstrom": 3.81, "film_atoms": 7, "film_atoms_near_the_least": 7, "near_means_within_angstrom": 0.35}}, "in_the_top_angstrom_of_a_cell_of_the_bare_face": "1 Ti", "area_angstrom2": 53.5, "film_principal_strains": [0.0309, 0.0309], "angle_as_laid_between_film_shortest_in_plane_bond_and_face_shortest_repeat_degrees": 21.8, "k_mesh": [4, 4, 1], "crystals": ["Ti₂AlN is indexed in P63/mmc, with a = 2.971 Å, c = 13.601 Å, as DFT relaxed it. It started from the Materials Project's entry mp-4978, which PET-MAD relaxed first."], "structure_relaxed_by_PET_MAD": {"cell_angstrom": [[-5.942, -5.146, 0.0], [1.485, -7.719, 0.0], [0.0, 0.0, 31.799]], "elements": ["Al", "Al", "Al", "Al", "Al", "Al", "Al", "Ti", "Ti", "Ti", "Ti", "Ti", "Ti", "Ti", "N", "N", "N", "N", "N", "N", "N", "Ti", "Ti", "Ti", "Ti", "Ti", "Ti", "Ti", "Al", "Al", "Al", "Al", "Al", "Al", "Al", "Ti", "Ti", "Ti", "Ti", "Ti", "Ti", "Ti", "N", "N", "N", "N", "N", "N", "N", "Ti", "Ti", "Ti", "Ti", "Ti", "Ti", "Ti", "Ag", "Ag", "Ag", "Ag", "Ag", "Ag", "Ag", "Ag", "Ag", "Ag", "Ag", "Ag", "Ag", "Ag", "Ag", "Ag", "Ag", "Ag", "Ag", "Ag", "Ag", "Ag", "Ag", "Ag", "Ag", "Ag", "Ag", "Ag"], "positions_angstrom": [[-2.971, -8.576, 5.5], [-4.456, -6.004, 5.5], [-1.485, -6.004, 5.5], [-2.971, -3.431, 5.5], [0.0, -3.431, 5.5], [0.0, -8.576, 5.5], [-4.456, -11.149, 5.5], [-1.485, -9.434, 7.725], [-2.971, -6.861, 7.725], [0.0, -6.861, 7.725], [-1.485, -4.288, 7.725], [-4.456, -9.434, 7.725], [0.0, -1.715, 7.725], [-4.456, -4.288, 7.725], [-2.971, -10.292, 8.906], [-4.456, -7.719, 8.906], [-1.485, -7.719, 8.906], [-2.971, -5.146, 8.906], [0.0, -5.146, 8.906], [-1.485, -2.573, 8.906], [0.0, -0.0, 8.906], [-2.971, -8.576, 10.068], [-4.456, -6.003, 10.068], [-1.485, -6.003, 10.068], [-2.971, -3.43, 10.068], [0.0, -3.43, 10.068], [0.0, -8.576, 10.068], [-4.456, -11.149, 10.068], [-1.483, -9.43, 12.295], [-2.973, -6.854, 12.297], [0.0, -6.856, 12.295], [-1.481, -4.285, 12.294], [-4.459, -9.433, 12.295], [0.004, -1.711, 12.298], [-4.458, -4.289, 12.297], [-2.973, -8.573, 14.54], [-4.456, -6.0, 14.546], [-1.486, -5.996, 14.54], [-2.968, -3.43, 14.539], [0.011, -3.432, 14.542], [0.005, -8.575, 14.541], [-4.462, -11.156, 14.542], [-2.96, -10.297, 15.668], [-4.449, -7.729, 15.702], [-1.504, -7.717, 15.671], [-2.964, -5.129, 15.702], [0.002, -5.15, 15.706], [-1.48, -2.557, 15.677], [-0.009, 0.001, 15.71], [-1.487, -9.424, 16.842], [-2.991, -6.837, 16.84], [-0.046, -6.88, 16.825], [-1.466, -4.246, 16.813], [-4.426, -9.476, 16.833], [0.021, -1.719, 16.846], [-4.463, -4.291, 16.843], [-5.091, -8.657, 19.287], [-1.775, -4.961, 19.334], [-4.502, -5.867, 19.218], [-1.355, -1.747, 19.254], [-2.501, -10.628, 19.243], [0.791, -6.423, 19.3], [-2.131, -7.782, 19.256], [-3.24, -9.047, 21.584], [-0.042, -4.977, 21.631], [-2.829, -6.137, 21.641], [-5.576, -7.159, 21.633], [-2.359, -3.154, 21.6], [-3.608, -11.975, 21.628], [-0.458, -7.904, 21.597], [-1.526, -9.274, 23.946], [-4.285, -10.376, 23.946], [-1.102, -6.333, 23.946], [-3.861, -7.436, 23.946], [-0.678, -3.393, 23.946], [-3.436, -4.496, 23.946], [-0.253, -0.452, 23.946], [-4.922, -8.784, 26.299], [-1.739, -4.741, 26.299], [-4.497, -5.843, 26.299], [-1.314, -1.8, 26.299], [-2.588, -10.622, 26.299], [0.596, -6.578, 26.299], [-2.163, -7.681, 26.299]]}, "structure_relaxed_by_DFT": {"cell_angstrom": [[-5.942, -5.146, 0.0], [1.485, -7.719, 0.0], [0.0, 0.0, 31.799]], "elements": ["Al", "Al", "Al", "Al", "Al", "Al", "Al", "Ti", "Ti", "Ti", "Ti", "Ti", "Ti", "Ti", "N", "N", "N", "N", "N", "N", "N", "Ti", "Ti", "Ti", "Ti", "Ti", "Ti", "Ti", "Al", "Al", "Al", "Al", "Al", "Al", "Al", "Ti", "Ti", "Ti", "Ti", "Ti", "Ti", "Ti", "N", "N", "N", "N", "N", "N", "N", "Ti", "Ti", "Ti", "Ti", "Ti", "Ti", "Ti", "Ag", "Ag", "Ag", "Ag", "Ag", "Ag", "Ag", "Ag", "Ag", "Ag", "Ag", "Ag", "Ag", "Ag", "Ag", "Ag", "Ag", "Ag", "Ag", "Ag", "Ag", "Ag", "Ag", "Ag", "Ag", "Ag", "Ag", "Ag"], "positions_angstrom": [[-2.971, -8.576, 5.5], [-4.456, -6.004, 5.5], [-1.485, -6.004, 5.5], [-2.971, -3.431, 5.5], [0.0, -3.431, 5.5], [0.0, -8.576, 5.5], [-4.456, -11.149, 5.5], [-1.485, -9.434, 7.725], [-2.971, -6.861, 7.725], [0.0, -6.861, 7.725], [-1.485, -4.288, 7.725], [-4.456, -9.434, 7.725], [0.0, -1.715, 7.725], [-4.456, -4.288, 7.725], [-2.971, -10.292, 8.906], [-4.456, -7.719, 8.906], [-1.485, -7.719, 8.906], [-2.971, -5.146, 8.906], [0.0, -5.146, 8.906], [-1.485, -2.573, 8.906], [0.0, -0.0, 8.906], [-2.971, -8.576, 10.068], [-4.456, -6.003, 10.068], [-1.485, -6.003, 10.068], [-2.971, -3.43, 10.068], [0.0, -3.43, 10.068], [0.0, -8.576, 10.068], [-4.456, -11.149, 10.068], [-1.483, -9.434, 12.295], [-2.967, -6.863, 12.295], [0.003, -6.862, 12.296], [-1.482, -4.29, 12.296], [-4.454, -9.435, 12.296], [0.002, -1.717, 12.295], [-4.454, -4.288, 12.295], [-2.965, -8.579, 14.536], [-4.451, -6.007, 14.53], [-1.478, -6.005, 14.538], [-2.964, -3.433, 14.536], [0.006, -3.436, 14.537], [0.004, -8.578, 14.536], [-4.454, -11.151, 14.537], [-2.967, -10.295, 15.707], [-4.446, -7.723, 15.705], [-1.479, -7.719, 15.711], [-2.965, -5.144, 15.703], [0.007, -5.149, 15.716], [-1.479, -2.578, 15.707], [0.002, -0.007, 15.704], [-1.48, -9.438, 16.838], [-2.963, -6.852, 16.836], [0.01, -6.867, 16.855], [-1.478, -4.291, 16.852], [-4.447, -9.436, 16.852], [0.016, -1.727, 16.832], [-4.459, -4.298, 16.829], [-5.997, -8.628, 19.158], [-1.462, -6.031, 19.165], [-4.482, -6.006, 19.182], [-1.429, -0.951, 19.101], [-1.61, -11.164, 19.093], [1.442, -5.949, 19.176], [-2.943, -8.492, 19.108], [-3.253, -9.336, 21.628], [-0.043, -5.168, 21.548], [-2.842, -6.311, 21.571], [-5.56, -7.323, 21.57], [-2.276, -3.31, 21.629], [-3.608, -12.187, 21.572], [-0.559, -8.052, 21.634], [-1.537, -9.464, 23.881], [-4.296, -10.566, 23.881], [-1.112, -6.523, 23.881], [-3.871, -7.626, 23.881], [-0.688, -3.583, 23.881], [-3.447, -4.686, 23.881], [-0.264, -0.642, 23.881], [-4.932, -8.974, 26.234], [-1.749, -4.931, 26.234], [-4.508, -6.033, 26.234], [-1.325, -1.99, 26.234], [-2.598, -10.812, 26.234], [0.585, -6.768, 26.234], [-2.173, -7.871, 26.234]]}, "work_of_adhesion_is_capped": "The calculated work to part is larger than the metal's own work of cohesion, so the work of adhesion is the latter. The work to part is the interface's, and a margin of under about 0.1 J/m² doesn't settle which would break first.", "notes_on_the_results": {"known_limit": "The work to part is the strained film's, while the metal's surface energy is the unstrained one. The contact angle, the cap on the work of adhesion and any interface energy therefore mix the two, and may be biased where the strain changes the film's area by over 5%, as it does in this cell. The size of that bias wasn't calculated. ", "warnings": ["The first layer's atoms have moved sideways against one another by 1.0 Å in rms, so that layer has turned or rearranged under the rest of the film, and the results are for that structure. In PET-MAD this placing takes 3.06 J/m² to part, against a median of 3.06 for all 16.", "Relaxed from where they part, the two sides would give 3.65 J/m². The work to part is less, since a side lies lower when it's relaxed as it was first made."]}, "run_times": ["search of a film's placings with PET-MAD (84 atoms): 45 s on 16 vCPUs (Intel Xeon).", "r²SCAN+rVV10 relaxation of a slab, 5 runs (28 to 84 atoms): 57 to 1,487 s each on 16 vCPUs (AMD EPYC, Intel Xeon)."]}